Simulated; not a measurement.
{"formula": "YbAl2", "space_group": "Fd-3m", "property": "relaxed structure and ground state", "method": {"name": "LAK", "program": "VASP 6.6.1", "in_general": "The crystal is relaxed with density functional theory in VASP, a plane-wave PAW code, using LAK, a meta-GGA functional, with spin. DFT starts from a learned potential's guess (PET-MAD or PET-OMat) where that lies near the starting structure, and from the starting structure too where the guess goes far. A few collinear magnetic orders are tried wherever a moment survives, and the relaxation keeps the starting symmetry unless such an order lowers it. All this is at 0 K, for perfectly ordered crystals, without zero-point energy, spin–orbit coupling, a Hubbard U or long-range dispersion forces. VASP gives the energies, forces and stresses, and our own optimiser moves the atoms and the cell, with the stress corrected for the finite cutoff."}, "notes": ["Yb's 4f electrons are in the valence. Functionals often place such levels poorly, and we haven't tested LAK on them.", "This is the lowest state found from two collinear starts."], "values": {"volume_Å3_per_atom": 20.25, "density_g_per_cm3": 6.21, "formation_energy_eV_per_atom": -0.486, "band_gap_eV": 0.0, "magnetic_order": "none"}, "structure": {"origin_choice": 2, "cell": {"a": 7.862}, "sites": [["Yb", "8a", 0.125, 0.125, 0.125], ["Al", "16d", 0.5, 0.5, 0.5]], "relaxed_in": "LAK", "starting_structure": "a calculated one from the Materials Project", "before_relaxation": {"space_group": "Fd-3m", "origin_choice": 2, "cell": {"a": 7.973}, "sites": [["Yb", "8a", 0.125, 0.125, 0.125], ["Al", "16d", 0.5, 0.5, 0.5]]}}, "notes_on_the_results": {"notes": ["Relaxed YbAl₂: space group Fd-3m, 6 atoms in the primitive cell, 20.25 Å³ per atom, 6.21 g/cm³", "Neighbours: Yb has 12 Al at 3.26 Å and 4 Yb at 3.40 Å. Al has 6 Al at 2.78 Å and 6 Yb at 3.26 Å [icosahedron].", "Formation energy: −0.486 eV per atom, from fcc Yb (space group Fm-3m) and fcc Al (space group Fm-3m).", "Magnetism: no moments.", "Band gap (LAK): none, so it is a metal. The density of states at the Fermi level, averaged over about 0.1 eV, is 0.84 per eV per atom."]}, "run_times": {"this_calculation": ["VASP, LAK single point, 4 runs (6 atoms): from 3.9 min (7×7×7 k-mesh) to 8.8 min (4×4×4 k-mesh, spin-polarised, light settings) on 4 vCPUs (AMD EPYC), summing to 25 min.", "The learned potential PET-OMat, finite-difference Hessian to precondition DFT's relaxation, 4 runs (6 atoms): 10 to 13 s each on 4 vCPUs (AMD EPYC), summing to 45 s.", "VASP, LAK relaxation, 4 runs (6 atoms, 6×6×6 k-mesh, spin-polarised): from 12 min (4 steps) to 43 min (9 steps) on 16 vCPUs, summing to 1.7 h.", "VASP, LAK single point with band energies (6 atoms, 7×7×7 k-mesh, bands at 45 k-points): 4.4 min on 4 vCPUs (Intel Xeon).", "Together these used 29 vCPU-hours."]}}